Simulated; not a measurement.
{"formula": "BiIn3S4", "space_group": "Cc", "property": "infrared spectrum", "method": {"name": "r²SCAN+rVV10, from the harmonic vibrations at Γ and the Born charges, with the response to a field in r²SCAN", "program": "dft", "known_error": "In our tests of r²SCAN on 200 measured infrared and Raman lines of 41 crystals, half of the frequencies were within 1.6% and nine in ten within 7%, soft ones worst, but no intensity was compared with a measurement."}, "notes": ["By symmetry, the optical modes are 22A′ + 23A″, seen in both Raman and infrared spectra.", "Only a few kinds of bond are examined in naming a mode's motion, so it may also stretch others.", "The lines are at their harmonic, transverse frequencies. Stability away from Γ wasn't calculated. Intensities are areas, averaged over directions and for a mole of the formula as it's written. A relative one has the largest as 100. Brackets give the direction of the field that is absorbed. Only the main shares of the kinetic energy are given.", "r²SCAN can greatly overstate the polar distortion of a salt of Pb or Bi, and the frequencies and the static permittivity may then be well off.", "The values leave out spin–orbit coupling.", "The remaining notes are on the crystal's structure and ground state.", "With spin–orbit coupling a gap in r²SCAN+rVV10 is usually too narrow, so it needn't be nearer the real one than the gap without."], "caution": "Some of these results are doubtful; see the notes after them.", "structure": {"cell": {"a": 13.401, "b": 7.148, "c": 8.696, "beta": 102.54}, "sites": [["Bi", "4a", 0, 0.0901, 0], ["In", "4a", 0.0297, 0.3911, 0.7802], ["In", "4a", 0.278, 0.0822, 0.6333], ["In", "4a", 0.3022, 0.3843, 0.287], ["S", "4a", 0.1734, 0.3974, 0.6315], ["S", "4a", 0.1995, 0.0974, 0.3321], ["S", "4a", 0.3701, 0.2204, 0.0705], ["S", "4a", 0.453, 0.2276, 0.7365]], "relaxed_in": "r²SCAN+rVV10", "starting_structure": "a calculated one from the Alexandria database"}, "values": {"infrared_active_lines": 45, "strongest_line_cm-1": 196, "its_intensity_km_per_mol": 598, "total_intensity_km_per_mol": 3574, "highest_polar_longitudinal_frequency_cm-1": 315, "lines": [{"frequency_cm-1": 34, "symmetry": "A″ (∥ b)", "relative_intensity": 2, "raman_active": true, "kinetic_energy": "In 50%, Bi 36%"}, {"frequency_cm-1": 39, "symmetry": "A″ (∥ b)", "relative_intensity": 0, "raman_active": true, "kinetic_energy": "In 63%, Bi 20%, S 17%"}, {"frequency_cm-1": 41, "symmetry": "A′ (⊥ b)", "relative_intensity": 0, "raman_active": true, "kinetic_energy": "Bi 50%, In 43%"}, {"frequency_cm-1": 50, "symmetry": "A″ (∥ b)", "relative_intensity": 0, "raman_active": true, "kinetic_energy": "Bi 50%, In 37%"}, {"frequency_cm-1": 50, "symmetry": "A′ (⊥ b)", "relative_intensity": 0, "raman_active": true, "kinetic_energy": "In 67%, Bi 22%"}, {"frequency_cm-1": 57, "symmetry": "A′ (⊥ b)", "relative_intensity": 0, "raman_active": true, "kinetic_energy": "In 72%, Bi 18%"}, {"frequency_cm-1": 63, "symmetry": "A′ (⊥ b)", "relative_intensity": 0, "raman_active": true, "kinetic_energy": "In 49%, Bi 38%"}, {"frequency_cm-1": 66, "symmetry": "A″ (∥ b)", "relative_intensity": 0, "raman_active": true, "kinetic_energy": "In 67%, Bi 23%"}, {"frequency_cm-1": 70, "symmetry": "A″ (∥ b)", "relative_intensity": 0, "raman_active": true, "kinetic_energy": "In 61%, Bi 29%"}, {"frequency_cm-1": 78, "symmetry": "A′ (⊥ b)", "relative_intensity": 0, "raman_active": true, "kinetic_energy": "In 71%, Bi 21%"}, {"frequency_cm-1": 81, "symmetry": "A″ (∥ b)", "relative_intensity": 0, "raman_active": true, "kinetic_energy": "In 74%, Bi 18%"}, {"frequency_cm-1": 84, "symmetry": "A′ (⊥ b)", "relative_intensity": 1, "raman_active": true, "kinetic_energy": "In 74%, Bi 16%"}, {"frequency_cm-1": 99, "symmetry": "A″ (∥ b)", "relative_intensity": 0, "raman_active": true, "kinetic_energy": "In 66%, Bi 21%"}, {"frequency_cm-1": 100, "symmetry": "A′ (⊥ b)", "relative_intensity": 3, "raman_active": true, "kinetic_energy": "In 75%, S 18%"}, {"frequency_cm-1": 108, "symmetry": "A″ (∥ b)", "relative_intensity": 0, "raman_active": true, "kinetic_energy": "In 70%, S 27%"}, {"frequency_cm-1": 118, "symmetry": "A′ (⊥ b)", "relative_intensity": 4, "raman_active": true, "kinetic_energy": "In 59%, S 40%"}, {"frequency_cm-1": 123, "symmetry": "A″ (∥ b)", "relative_intensity": 10, "raman_active": true, "kinetic_energy": "In 58%, S 40%"}, {"frequency_cm-1": 132, "symmetry": "A′ (⊥ b)", "relative_intensity": 2, "raman_active": true, "kinetic_energy": "In 65%, Bi 22%"}, {"frequency_cm-1": 135, "symmetry": "A″ (∥ b)", "relative_intensity": 3, "raman_active": true, "kinetic_energy": "In 68%, Bi 21%"}, {"frequency_cm-1": 143, "symmetry": "A′ (⊥ b)", "relative_intensity": 4, "raman_active": true, "kinetic_energy": "In 51%, Bi 35%"}, {"frequency_cm-1": 144, "symmetry": "A″ (∥ b)", "relative_intensity": 5, "raman_active": true, "kinetic_energy": "In 52%, Bi 31%, S 16%"}, {"frequency_cm-1": 162, "symmetry": "A″ (∥ b)", "relative_intensity": 5, "raman_active": true, "kinetic_energy": "S 91%", "motion": "stretches In–S"}, {"frequency_cm-1": 183, "symmetry": "A′ (⊥ b)", "relative_intensity": 1, "raman_active": true, "kinetic_energy": "S 84%, In 16%"}, {"frequency_cm-1": 196, "symmetry": "A″ (∥ b)", "relative_intensity": 100, "raman_active": true, "kinetic_energy": "S 55%, In 43%", "motion": "stretches In–S"}, {"frequency_cm-1": 202, "symmetry": "A′ (⊥ b)", "relative_intensity": 18, "raman_active": true, "kinetic_energy": "S 69%, In 29%", "motion": "stretches In–S"}, {"frequency_cm-1": 207, "symmetry": "A″ (∥ b)", "relative_intensity": 0, "raman_active": true, "kinetic_energy": "S 80%, In 18%", "motion": "stretches In–S"}, {"frequency_cm-1": 212, "symmetry": "A′ (⊥ b)", "relative_intensity": 62, "raman_active": true, "kinetic_energy": "S 81%, In 19%", "motion": "stretches In–S"}, {"frequency_cm-1": 221, "symmetry": "A″ (∥ b)", "relative_intensity": 15, "raman_active": true, "kinetic_energy": "S 78%, In 22%", "motion": "stretches In–S"}, {"frequency_cm-1": 221, "symmetry": "A′ (⊥ b)", "relative_intensity": 93, "raman_active": true, "kinetic_energy": "S 79%, In 18%", "motion": "stretches In–S"}, {"frequency_cm-1": 229, "symmetry": "A″ (∥ b)", "relative_intensity": 1, "raman_active": true, "kinetic_energy": "S 77%, In 23%", "motion": "stretches In–S"}, {"frequency_cm-1": 235, "symmetry": "A′ (⊥ b)", "relative_intensity": 31, "raman_active": true, "kinetic_energy": "S 81%, In 19%", "motion": "stretches In–S"}, {"frequency_cm-1": 243, "symmetry": "A″ (∥ b)", "relative_intensity": 55, "raman_active": true, "kinetic_energy": "S 87%", "motion": "stretches In–S"}, {"frequency_cm-1": 245, "symmetry": "A′ (⊥ b)", "relative_intensity": 11, "raman_active": true, "kinetic_energy": "S 91%", "motion": "stretches In–S"}, {"frequency_cm-1": 254, "symmetry": "A′ (⊥ b)", "relative_intensity": 59, "raman_active": true, "kinetic_energy": "S 84%, In 15%", "motion": "stretches In–S"}, {"frequency_cm-1": 255, "symmetry": "A″ (∥ b)", "relative_intensity": 1, "raman_active": true, "kinetic_energy": "S 84%", "motion": "stretches In–S"}, {"frequency_cm-1": 257, "symmetry": "A′ (⊥ b)", "relative_intensity": 30, "raman_active": true, "kinetic_energy": "S 90%", "motion": "stretches In–S"}, {"frequency_cm-1": 277, "symmetry": "A″ (∥ b)", "relative_intensity": 0, "raman_active": true, "kinetic_energy": "S 92%", "motion": "stretches In–S"}, {"frequency_cm-1": 281, "symmetry": "A′ (⊥ b)", "relative_intensity": 15, "raman_active": true, "kinetic_energy": "S 84%, In 16%", "motion": "stretches In–S"}, {"frequency_cm-1": 282, "symmetry": "A″ (∥ b)", "relative_intensity": 5, "raman_active": true, "kinetic_energy": "S 87%", "motion": "stretches In–S"}, {"frequency_cm-1": 287, "symmetry": "A′ (⊥ b)", "relative_intensity": 25, "raman_active": true, "kinetic_energy": "S 89%", "motion": "stretches In–S"}, {"frequency_cm-1": 288, "symmetry": "A″ (∥ b)", "relative_intensity": 9, "raman_active": true, "kinetic_energy": "S 89%", "motion": "stretches In–S"}, {"frequency_cm-1": 299, "symmetry": "A′ (⊥ b)", "relative_intensity": 4, "raman_active": true, "kinetic_energy": "S 90%", "motion": "stretches In–S"}, {"frequency_cm-1": 300, "symmetry": "A″ (∥ b)", "relative_intensity": 5, "raman_active": true, "kinetic_energy": "S 91%", "motion": "stretches In–S"}, {"frequency_cm-1": 304, "symmetry": "A′ (⊥ b)", "relative_intensity": 7, "raman_active": true, "kinetic_energy": "S 93%", "motion": "stretches In–S"}, {"frequency_cm-1": 305, "symmetry": "A″ (∥ b)", "relative_intensity": 7, "raman_active": true, "kinetic_energy": "S 92%", "motion": "stretches In–S"}]}, "ground_state": {"method": "r²SCAN+rVV10", "program": "dft", "energy_above_hull_meV_per_atom": 118, "magnetic_order": "none"}, "notes_on_the_results": {"notes": ["The second strongest line, at 221 cm⁻¹, is 93% as strong as the strongest, so a small error could make them change places.", "The Born charges, as means over directions and each element's atoms, are 1.73 for Bi, 2.96 for In and −2.66 for S. A line's dipole needn't follow from the mean Born charges, since their principal values run from 0.68 to 2.82 for Bi, from 2.23 to 4.36 for In and from −3.81 to −1.62 for S.", "The remaining notes are on the crystal's structure and ground state.", "Spin–orbit coupling narrows the gap in r²SCAN+rVV10 little, if at all. In our tests on such compounds of Pb, Bi or Po, that gap was typically 20 to 30% narrower than HSE06's, which may itself be too wide."]}, "run_times": {"this_property": ["r²SCAN+rVV10 finite-difference Γ-point phonons with their ground state (16 atoms, 72 k-points): 6.9 min on 16 vCPUs (AMD EPYC).", "r²SCAN DFPT permittivity and Born charges with their ground state (16 atoms, 72 k-points, 180-point k-mesh for the density and further k-points of its own for the field's response): 3.0 min on 16 vCPUs (AMD EPYC).", "Together these used 2.6 vCPU-hours."]}}